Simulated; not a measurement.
{"formula": "Rb2Cu2CdCl6", "space_group": "C2/m", "property": "effective masses", "method": {"name": "r²SCAN+rVV10 without spin–orbit coupling or phonons, as the bare bands' conductivity masses, averaged over each edge's carriers at 300 K", "program": "The DFT code and BoltzTraP2 26.3.1"}, "notes": ["A carrier's mass is the harmonic mean over directions.", "The distance to the next band is the least at one k-point, among the states within 0.1 eV of the edge.", "The remaining notes are on the crystal's structure and ground state.", "r²SCAN binds monovalent Cu in halides too weakly against divalent Cu and the metal, by 0.3 to 0.5 eV for each Cu atom in our tests against measurement. So it makes the real CuCl, CuBr and CuI unstable, and halides with less Cu too stable.", "r²SCAN+rVV10 puts Cu's and Ag's filled d levels too high, so such a compound's gap is typically 1 to 2 eV too narrow, and can close."], "caution": "Some of these results are doubtful; see the notes after them.", "structure": {"cell": {"a": 12.63, "b": 7.227, "c": 7.291, "beta": 120.7}, "sites": [["Rb", "4i", 0.2335, 0, 0.7119], ["Cu", "4i", 0.4433, 0, 0.2923], ["Cd", "2a", 0, 0, 0], ["Cl", "4i", 0.2428, 0, 0.1732], ["Cl", "8j", 0.0406, 0.2441, 0.2919]], "relaxed_in": "r²SCAN+rVV10", "starting_structure": "a calculated one from the Alexandria database"}, "values": {"electron_mass_mₑ": 0.41, "electron_masses_by_direction_mₑ": {"along b": 0.32, "at 2° from the normal to the ab plane": 0.42, "at 2° from a": 0.56}, "electron_density_of_states_mass_mₑ": 0.42, "effective_density_of_conduction_states_at_300_K_per_cm3": 6.8e+18, "conduction_bottom_at": "Γ", "distance_to_the_next_conduction_band_eV": 2.24, "hole_mass_mₑ": 2.7, "hole_masses_by_direction_mₑ": {"along b": 1.2, "at 8° from [10−1]": 4.6, "at 26° from [101]": 18}, "hole_density_of_states_mass_mₑ": 3.7, "effective_density_of_valence_states_at_300_K_per_cm3": 1.8e+20, "valence_top_at": "Γ", "distance_to_the_next_valence_band_eV": 0.0}, "ground_state": {"method": "r²SCAN+rVV10", "program": "dft", "energy_above_hull_meV_per_atom": 44, "magnetic_order": "none"}, "notes_on_the_results": {"notes": ["The gap of these bands, 1.40 eV, is well under HSE06's with spin–orbit coupling, 2.65, so their edges may be other states than the real ones, or have other shapes."], "on_the_method": {"known_error": "These bands' gap is far from HSE06's, which our tests don't cover, and a light band's mass can then be off by a factor of two or more."}}, "run_times": {"this_property": ["r²SCAN+rVV10 single point with band energies, 6 runs (11 atoms, 48 k-points): from 12 s (bands at 56 k-points) to 23 s (bands at 320 k-points) on 16 vCPUs (Intel Xeon), summing to 91 s.", "BoltzTraP2, band interpolation and Boltzmann transport (11 atoms, 5 bands, 603 irreducible k-points): 20 s on 4 vCPUs (AMD EPYC).", "Together these used 26 vCPU-minutes."]}}